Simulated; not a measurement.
{"formula": "MgNiI4", "space_group": "P2/m", "property": "one free layer's structure and bands, and the energy to peel it off the crystal", "method": {"name": "r²SCAN+U+rVV10 (U = 2.4 eV on Ni), with HSE06 for the gap that is marked so", "program": "dft", "known_error": "Layers with moments or a Hubbard U are all but untested against measurement, and in our tests of r²SCAN+rVV10 on others its exfoliation energies lay within the wide scatter of measurements for three crystals and 35% under the one measurement for a fourth, the gaps of 11 monolayers were on average a fifth narrower than tunnelling spectra give on a substrate (which itself narrows them), and the ionisation energies of three dichalcogenides were within 0.15 eV of the usual values on a substrate, so that with the narrow gaps their affinities came out 0.4 to 0.6 eV too large, while wide-gap BN's ionisation energy was 1.5 eV too small. Those tests were all without HSE06."}, "notes": ["The gap is called direct or indirect in the zone of the layer's magnetic cell.", "X lies along the layer's a, and Y along its b.", "The layer's gap and levels depend on the Hubbard U, and on the program: in our tests on three such layers, two programs' gaps differed by 0.03 to 0.5 eV.", "The layer's other figures leave out spin–orbit coupling.", "The free layer keeps the order of spins that it has within the crystal, and no other was tried.", "The shortest contact between the crystal's layers is I–I.", "The layer was relaxed with about 14 Å of vacuum between its images, keeping its symmetry, and wasn't tested for distortions or unstable vibrations. Its cell is converged to about 0.3% by its stress, with any steps made between relaxations in fixed cells.", "The space group and the ground state are the bulk crystal's, as are the sizes of the errors in the later notes, though their warnings about the method hold for the layer too.", "The remaining notes are on the crystal's structure and ground state.", "In our tests on five chlorides and bromides, the gap in r²SCAN with a U was up to 1.5 eV too narrow.", "With spin–orbit coupling a gap in r²SCAN+U+rVV10 is usually too narrow, so it needn't be nearer the real one than the gap without.", "r²SCAN+U+rVV10 can choose the wrong magnetic order, or give one to a crystal that really has none."], "caution": "Some of these results are doubtful; see the notes after them.", "values": {"exfoliation_energy_meV_per_Å2": 13.1, "exfoliation_energy_meV_per_atom": 62, "layer_band_gap_eV": 1.92, "layer_gap_is_direct": null, "layer_least_direct_gap_eV": 1.99, "layer_least_direct_gap_at": "Y", "layer_band_gap_hse06_eV": 2.66, "layer_band_gap_with_spin_orbit_eV": 1.75, "layer_ionisation_energy_eV": 6.36, "layer_electron_affinity_eV": 4.44, "layer_magnetic_order": "antiferromagnetic", "layer_thickness_between_outermost_nuclei_Å": 3.29, "layer_strain_when_freed_percent": 0.0, "layer_spacing_in_the_crystal_Å": 6.77, "shortest_contact_between_layers_Å": 4.24}, "structure": {"free_layer": {"layer_group_in_its_standard_setting": "p2/m11", "cell": {"a": 4.042, "b": 14.071, "gamma": 90.0}, "columns": ["element", "x", "y", "height_Å", "moment_within_its_sphere_μB"], "atoms": [["Mg", 0.0, 0.0, 0.0, 0.0], ["Mg", 0.0, 0.5, 0.0, 0.0], ["Ni", 0.5, 0.25, 0.0, -1.55], ["Ni", 0.5, 0.75, 0.0, 1.55], ["I", 0.5, 0.4112, -1.645, -0.05], ["I", 0.5, 0.9112, -1.645, 0.05], ["I", 0.0, 0.1718, -1.579, -0.1], ["I", 0.0, 0.6718, -1.579, 0.1], ["I", 0.0, 0.3282, 1.579, -0.1], ["I", 0.0, 0.8282, 1.579, 0.1], ["I", 0.5, 0.0888, 1.645, -0.05], ["I", 0.5, 0.5888, 1.645, 0.05]], "relaxed_in": "r²SCAN+U+rVV10 (U = 2.4 eV on Ni)"}, "bulk_crystal": {"cell": {"a": 7.035, "b": 4.042, "c": 6.772, "beta": 89.88}, "sites": [["Mg", "1a", 0, 0, 0], ["Ni", "1e", 0.5, 0.5, 0], ["I", "2m", 0.344, 0, 0.768], ["I", "2n", 0.1768, 0.5, 0.2437]], "relaxed_in": "r²SCAN+U+rVV10 (U = 2.4 eV on Ni)", "starting_structure": "a calculated one from the Alexandria database"}}, "ground_state": {"method": "r²SCAN+U+rVV10", "program": "dft", "energy_above_hull_meV_per_atom": 15, "magnetic_order": "antiferromagnetic"}, "notes_on_the_results": {"notes": ["The layer's gap comes out indirect, with its valence top at Y and its conduction bottom at a point 0.5 of the way from Γ to X, but by under 0.1 eV, too little for the method to settle.", "In HSE06, by the DFT code, at the same positions and without spin–orbit coupling, the layer's gap is 2.66 eV. The crystal's gap in HSE06 is 2.61 eV.", "In the DFT code's r²SCAN+U+rVV10, the layer's gap is 1.75 eV with spin–orbit coupling and 1.92 eV without. The run with the coupling was started with the spins along the layer's normal.", "The cell given is the layer's magnetic one, with 2 times the area of its chemical cell."]}, "run_times": {"this_property": ["r²SCAN+U+rVV10 single point, 7 runs (12 atoms, 48 k-points, spin-polarised): 12 to 23 s each on 16 vCPUs (Intel Xeon), summing to 1.8 min.", "r²SCAN+U+rVV10 single point, 2 runs (12 atoms, 12 k-points, spin-polarised, cell with vacuum): 29 to 36 s each on 4 vCPUs (Intel Xeon).", "r²SCAN+U+rVV10 relaxation in a fixed cell, 3 runs (12 atoms, 12 k-points, spin-polarised, cell with vacuum, 4 steps): 18 to 29 s each on 16 vCPUs (Intel Xeon), summing to 74 s.", "r²SCAN+U+rVV10 single point with band energies, 5 runs (12 atoms, spin-polarised, cell with vacuum): from 23 s (8 k-points, bands at 15 k-points) to 95 s (12 k-points, bands at 69 k-points) on 16 vCPUs (Intel Xeon), summing to 5.5 min.", "HSE06 single point with band energies (12 atoms, 6 k-points, bands at 9 k-points, spin-polarised, cell with vacuum): 94 s on 32 vCPUs (Intel Xeon).", "HSE06 single point with band energies (12 atoms, 30 k-points, bands at 5 k-points, spin-polarised): 45 s on 16 vCPUs (Intel Xeon).", "r²SCAN+U+rVV10+SOC single point with band energies, 2 runs (12 atoms, 8 k-points, cell with vacuum): 53 s (with a search for the band edges over many further k-points) and 74 s (bands at 15 k-points) on 16 vCPUs (Intel Xeon).", "Together these used 3.9 vCPU-hours."]}}